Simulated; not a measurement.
{"material": "amorphous Zr₆₃Hf₃₂La₅ oxide", "nominal_atomic_percent": {"Hf": 10.76, "La": 1.68, "O": 66.39, "Zr": 21.18}, "how_its_cells_were_made": "The learned potential PET-MAD-S 1.6 cooled 6 melts of about 100 atoms (starting temperature 4200 to 4400 K) at 92 to 290 K/ps, with its pressure corrected to DFT's, to 45% of their starting temperature, and then to 300 K in a few ps. VASP, in r²SCAN+rVV10 without spin, then relaxed each glass's atoms and volume at 0 K. Springs kept the hot anions from pairing. So fast a quench leaves more disorder than a real glass has, and the composition may really crystallise or unmix.", "cells": 6, "density": {"method": "The volume that VASP's r²SCAN+rVV10 gave after the learned potential's quench.", "known_error": "It was 4% from the measured density (root mean square) in 45 oxide glasses and dense films.", "g_per_cm3": 6.8}, "thermal_conductivity": {"method": "Calculated by the harmonic theory of Allen and Feldman, in r²SCAN+rVV10 without spin, by our plane-wave PAW DFT code. That relaxed each cell's atoms again at its volume, to 0.003 eV/Å, and found its force constants by perturbation theory, at 500 eV and Γ. They were interpolated to 4×4×4 wavevectors, with the long-ranged forces of the Born charges. A mode's diffusivity sums its couplings to the others by the heat flux, and we gave that sum's delta function a Gaussian's standard deviation of 1.1 meV, which is four spacings of the lower half of the modes. The modes have Bose–Einstein statistics, and the structure is frozen at every temperature. Anharmonicity, the long free paths of sound waves, any electrons' heat and a film's interfaces are left out.", "known_error": "It usually reads low, and it failed its check on films. For about 55 bulk oxide glasses at room temperature, it gave a median 0.8 of the measured value, and 0.65 to 1.1 for eight in ten. About a quarter of those were measured as diffusivities, which we multiplied by our own heat capacities. For 19 oxide and nitride films the median was 0.8 too, but that range was 0.5 to 1.6, and it predicted the changes between one laboratory's films no better than assuming none. In–Zn and In–Ga–Zn oxides read 0.45 to 0.75, and no oxide of Hf or Zr could be checked. Other temperatures are nearly unchecked, and the cold values can be much lower still, as Si₃N₄'s was at 100 K.", "numerical_tests": "In tests on three to fourteen oxide cells each, other k-points, a higher cutoff or HSE06 moved the value at 300 K by under 2%. Twice the atoms moved Al₂O₃'s by 2%, and SiO₂'s by −1 ± 8%. VASP's force constants, with our own sum, agreed within 3% in two cells.", "cautions": ["Some of these results are doubtful; see the notes after them."], "at_300_k_w_per_m_k": 0.929, "its_standard_error_over_the_cells": 0.02, "by_cell_at_300_k_w_per_m_k": {"1": 0.911, "2": 0.852, "3": 0.898, "4": 0.999, "5": 0.939, "6": 0.977}, "thermal_diffusivity_at_300_k_mm2_per_s": 0.37, "by_temperature_w_per_m_k": {"100 K": 0.45, "150 K": 0.634, "200 K": 0.768, "250 K": 0.863, "300 K": 0.929, "400 K": 1.01, "500 K": 1.06, "600 K": 1.08}, "notes_on_the_results": {"cautions": ["In cell 5, some interpolated modes away from Γ are imaginary, and are left out."]}}, "minimum_thermal_conductivity": {"method": "Cahill and Pohl's formula, for comparison, with the speeds of sound from Voigt's averages of VASP's r²SCAN+rVV10 elastic constants. For those a learned potential proposed how the ions follow a strain.", "known_error": "For about 75 oxides and nitrides, the value at 300 K was a median 1.0 times the measured one, and 0.7 to 1.6 for eight in ten. Such cells' Young's moduli average about a fifth under the measured ones, so the speeds are probably a tenth low.", "longitudinal_and_transverse_speeds_km_per_s": [5.37, 2.68], "at_300_k_w_per_m_k": 0.97, "at_high_temperature_w_per_m_k": 1.1}, "thermodynamics": {"method": "Our harmonic sums over the same r²SCAN+rVV10 modes of our DFT code, at constant volume.", "known_error": "They weren't checked against measurements. They leave out anharmonicity, expansion, the glass transition and the configurational entropy.", "heat_capacity_j_per_g_k": {"100 K": 0.148, "150 K": 0.228, "200 K": 0.29, "250 K": 0.336, "300 K": 0.369, "400 K": 0.411, "500 K": 0.434, "600 K": 0.448}, "vibrational_entropy_at_300_k_j_per_k_and_mole_of_atoms": 19.7, "zero_point_energy_mev_per_atom": 67.1}, "vibrations": {"method": "Our sums over the same harmonic r²SCAN+rVV10 modes and Allen–Feldman diffusivities of our DFT code, with the cells pooled. A participation ratio is 1 where all atoms share a mode's energy equally.", "known_error": "They weren't checked against measurements. In four cells of various glasses, VASP's wavenumbers agreed within about 5 cm⁻¹ (root mean square). So small a cell describes the lowest band poorly, and overstates a localised mode's participation ratio.", "columns": ["per cent of the modes", "their mean diffusivity in mm²/s", "per cent of the conductivity at 300 K", "their mean participation ratio at Γ", "per cent of the infrared intensity at Γ, by the Born charges of every cell"], "by_wavenumber_per_cm": {"0 to 50": [1.5, 1.006, 5.3, 0.16, 0.2], "50 to 100": [6.7, 0.535, 12.6, 0.22, 0.8], "100 to 150": [9.4, 0.444, 14.4, 0.28, 1.9], "150 to 200": [8.8, 0.408, 12.0, 0.36, 3.7], "200 to 250": [8.8, 0.359, 10.2, 0.41, 6.7], "250 to 300": [8.4, 0.325, 8.4, 0.41, 11.4], "300 to 350": [7.8, 0.311, 7.0, 0.4, 15.2], "350 to 400": [7.4, 0.317, 6.4, 0.4, 15.3], "400 to 450": [7.4, 0.329, 6.1, 0.38, 13.2], "450 to 500": [7.4, 0.311, 5.4, 0.35, 10.5], "500 to 550": [7.1, 0.284, 4.3, 0.33, 8.5], "550 to 600": [5.6, 0.262, 2.9, 0.3, 5.1], "600 to 650": [3.3, 0.245, 1.4, 0.28, 2.4], "650 to 700": [3.5, 0.281, 1.5, 0.29, 1.7], "700 to 750": [3.5, 0.261, 1.3, 0.24, 1.5], "750 to 800": [2.3, 0.167, 0.5, 0.15, 1.1], "800 to 850": [1.0, 0.077, 0.1, 0.05, 0.8], "850 to 900": [0.1, 0.09, 0.0, null, 0.0], "900 to 950": [0.1, 0.078, 0.0, 0.02, 0.1]}}, "dielectric_response": {"method": "Perturbation theory in r²SCAN+rVV10 by our DFT code, on a shifted 2×2×2 mesh, with the ions' part from the harmonic modes at Γ. One soft mode can dominate that part in a cell, so these are medians over every cell.", "known_error": "These weren't themselves checked against measurements. In 356 oxide cells both constants were a median 2% above those of a method in VASP, whose static constant erred by about 25% against measured oxides. That one was 1.6 to 1.8 times too high for five of nine films with much La or Zr, and only 0.4 to 0.6 of the four highest measured constants, those of Nb₂O₅, SrTa₂O₆, LaLuO₃ and a bismuth borate.", "electronic_dielectric_constant": 4.55, "static_dielectric_constant": 23.0, "mean_born_charges_e": {"Hf": 5.01, "La": 4.41, "O": -2.56, "Zr": 5.13}}, "notes_on_the_results": {"remarks": ["1 of the 6 melts showed Bragg peaks at first, and ended amorphous only when cooled again, faster."]}, "run_times": ["r²SCAN+rVV10 relaxation, perturbation theory with a field and Allen–Feldman sums in our DFT code, 6 runs (98 to 101 atoms): 554 to 726 s each on 16 vCPUs (AMD EPYC)."]}